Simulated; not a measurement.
{"formula": "Sr2Pd4GaSb3", "space_group": "P-4m2", "property": "electric field gradients and quadrupole couplings", "method": {"name": "r²SCAN", "program": "our DFT code", "known_error": "In our tests on 74 crystals, 83 quadrupole couplings of various elements lay typically 10% from the measured ones, and within 25% four times in five, though small ones can be far off."}, "notes": ["The gradients are for atoms at rest. Vzz is the tensor's principal value of largest size. A coupling is the size of eQVzz/h, for the isotope's tabulated quadrupole moment Q (Stone, IAEA, INDC(NDS)-0833, 2021). A site's number counts its element's sites in the structure's order.", "Spin–orbit coupling is left out, which can move the gradients at and beside Sb. In our tests it moved some heavy elements' by next to nothing, and Bi's in Bi₂Se₃ by over half."], "caution": "Some of these results are doubtful; see the notes after them.", "values": {"sites": {"Sr": {"Vzz_1e21_V_per_m2": 1.15, "asymmetry": 0.97, "isotope": "87Sr", "quadrupole_coupling_size_MHz": 8.48, "highest_NQR_line_MHz": 1.3}, "Pd1": {"Vzz_1e21_V_per_m2": 1.73, "asymmetry": 0.0, "isotope": "105Pd", "quadrupole_coupling_size_MHz": 27.6, "highest_NQR_line_MHz": 8.29}, "Pd2": {"Vzz_1e21_V_per_m2": 1.44, "asymmetry": 0.0, "isotope": "105Pd", "quadrupole_coupling_size_MHz": 23.0, "highest_NQR_line_MHz": 6.9}, "Pd3": {"Vzz_1e21_V_per_m2": 4.56, "asymmetry": 0.1, "isotope": "105Pd", "quadrupole_coupling_size_MHz": 72.8, "highest_NQR_line_MHz": 21.8}, "Ga": {"Vzz_1e21_V_per_m2": -3.95, "asymmetry": 0.0, "isotope": "69Ga", "quadrupole_coupling_size_MHz": 16.3, "highest_NQR_line_MHz": 8.16}, "Sb1": {"Vzz_1e21_V_per_m2": -13.4, "asymmetry": 0.0, "Vzz_axis": "along c", "isotope": "121Sb", "quadrupole_coupling_size_MHz": 176, "highest_NQR_line_MHz": 52.9}, "Sb2": {"Vzz_1e21_V_per_m2": 4.69, "asymmetry": 0.45, "Vzz_axis": "along c (towards a neighbouring Pd)", "isotope": "121Sb", "quadrupole_coupling_size_MHz": 61.6, "highest_NQR_line_MHz": 17.8}}}, "structure": {"cell": {"a": 4.577, "c": 10.717}, "sites": [["Sr", "2g", 0, 0.5, 0.2486], ["Pd", "1a", 0, 0, 0], ["Pd", "1b", 0.5, 0.5, 0], ["Pd", "2g", 0, 0.5, 0.6218], ["Ga", "1c", 0.5, 0.5, 0.5], ["Sb", "1d", 0, 0, 0.5], ["Sb", "2g", 0, 0.5, 0.8693]], "relaxed_in": "r²SCAN", "starting_structure": "a calculated one from the Alexandria database"}, "ground_state": {"method": "r²SCAN", "program": "our DFT code", "energy_above_hull_meV_per_atom": 24, "magnetic_order": "none"}, "notes_on_the_results": {"notes": ["By Löwdin's projections, Sb1's p orbital along the axis of Vzz holds 1.25 electrons, and the two across it 1.07 each on average; Sb2's p orbital along the axis of Vzz holds 1.13 electrons, and the two across it 1.21 each on average. These counts move charge from anions to cations, so they compare only between sites with like neighbours, and to about 0.03 electron. In our tests an imbalance of under 0.2 electron followed the gradient poorly.", "The gradient at Pd1, Pd2 and Pd3 is what is left of large parts that cancel. In our repeats of gradients over 0.3 × 10²¹ V/m² that passed our other checks, our DFT code's and VASP's sizes differed by over a quarter at 3 of 36 sites of Pd and 12 of 55 of Pt.", "At Sr, Pd1, Pd2, Pd3 and Ga, a coarser mesh of k-points may change the gradient by up to a quarter, or by 0.04 × 10²¹ V/m² where it is small.", "Where the asymmetry is near 1, Vzz's sign and axis say little."]}, "run_times": {"this_property": ["Our DFT code, r²SCAN single point with electric field gradients (10 atoms, 1,690 k-points): 36 s on 16 vCPUs (AMD EPYC).", "Our DFT code, r²SCAN single point with electric field gradients (10 atoms, 784 k-points): 53 s on 4 vCPUs (AMD EPYC).", "Our DFT code, r²SCAN single point (10 atoms, 384 k-points): 43 s on 4 vCPUs (AMD EPYC).", "Together these used 16 vCPU-minutes."]}}